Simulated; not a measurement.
{"material": "amorphous Mg₀.₉Ge₀.₁O₁.₁ on InGaAs₂", "family": "amorphous insulators on silicon, germanium and other cubic channels", "design": {"channel": "InGaAs2", "host": "Mg", "guest": "Ge", "share": 0.1, "nitrogen": 0}, "what": "one periodic stack of amorphous Mg₀.₉Ge₀.₁O₁.₁ and InGaAs₂(001), with two interfaces", "formula": "Ga24In24Mg76As40Ge8O104", "method": "A stack is periodic, with two abrupt interfaces on InGaAs₂(001), and has no native oxide, interlayer, hydrogen or fixed charge. Both of the channel's faces end in Ga and In. The insulator has just enough extra anions to take the electrons of the faces' cut bonds. The channel is an unstrained, ordered cell of eight atoms, and not a random alloy. The insulator was melted and quenched between the faces by the learned potential PET-MAD, with every mass set to 25 u, under restraints that keep the channel whole, its back bonds free of anions, the anions apart and the film unpolarised. Then r²SCAN relaxed it for up to about eight steps at one k-point, with the channel's inner planes held, and lined up the two sides by the potentials at their atoms. The insulator's edges are medians over 6 cells of the glass alone, which PET-MAD quenched and r²SCAN relaxed. They are from PBE0 with 1/ε∞ of exact exchange, in one snapshot of PET-MAD's zero-point and 300 K vibrations. The channel's edges are HSE06's at r²SCAN's lattice, with the valence edge raised as spin–orbit coupling raises r²SCAN's. The code is our DFT code, but for the channel's lattice and spin–orbit shift and the glass's ε∞, which are VASP's.", "check_against_measurements": {"summary": "This method failed its check, against internal photoemission from one group on 12 channels and photoemission from seven groups on silicon. Between channels, a change in the insulator's conduction edge over the channel's valence edge was 0.68 eV off (root mean square), where 0.5 was allowed and predicting no change gives 0.70. A change of insulator was 0.69 eV off for electrons, against 0.64, and 0.87 for holes, against 0.92. Without silica, both were about twice as far off as predicting no change. Against internal photoemission, the conduction edges of insulators other than silica lay 0.5 eV too low on silicon, on average, and 0.5 eV too high on germanium. Barriers for holes were 0.7 eV too high on average, and Al₂O₃'s and HfO₂'s on silicon 0.9 to 2.3 eV too high. Nine of the alloy channels weren't compared, SiGe among them. The channel's gap, which the barrier for electrons subtracts, is unchecked, as are the density, the permittivity and the bonds.", "properties": {}}, "caveats": ["The potential feels no long-range field, and it sets where the ions near the interface end up, and so the interface's dipole. Melting eight pairs again in r²SCAN moved their mean barriers by up to 0.7 eV, and the standard errors leave that out.", "A stack has a gap if r²SCAN gives it over 0.3 eV at its one k-point. The others are averaged in, and the mean is unsound if they are the majority.", "By our own rule, a cell is partly crystallised if its cations' strongest Bragg peak is over half a perfect crystal's. Glassy ones have 0.15 to 0.4 of it, and some lie between.", "The hybrid's gaps of these glasses can miss those of real films by about 2 eV either way. Silica's is 9.9 eV against a measured 8.9 (Afanas'ev and Stesmans, 2000)."], "this_stack": {"electron_barrier_ev": 1.812, "hole_barrier_ev": 3.408, "r2scan_gap_at_one_k_point_ev": 1.406}, "mean_of_all_stacks": {"electron_barrier_ev": 2.107, "hole_barrier_ev": 3.115, "percent_with_a_gap": 90.0}, "partly_crystallised": false, "strongest_bragg_peak_of_the_cations": 0.257, "mean_atom_of_the_channel_faces": {"bonds_to_insulator_anions": 2.312, "bonds_to_insulator_cations": 0.312, "bonds_along_the_face": 0.0, "share_with_under_four_bonds": 0.0}, "largest_force_left_ev_angstrom": 0.076, "quench_ps": 14.1, "structure_from_learned_potential": {"lattice_angstrom": [[11.782, 0.0, 0.0], [0.0, 11.782, 0.0], [0.0, 0.0, 33.007]], "sites_fractional": [["Ga", 0.9947, 0.9998, 0.4484], ["In", 0.333, 0.2926, 0.4527], ["Ga", 0.004, 0.4742, 0.4517], ["In", 0.2822, 0.8112, 0.4434], ["Ga", 0.4865, 0.0306, 0.4586], ["In", 0.7776, 0.2723, 0.4384], ["Ga", 0.5172, 0.5176, 0.4397], ["In", 0.7759, 0.7503, 0.4531], ["As", 0.1346, 0.3655, 0.4079], ["As", 0.3942, 0.1357, 0.4004], ["As", 0.1116, 0.8824, 0.4011], ["As", 0.3877, 0.6448, 0.4028], ["As", 0.6192, 0.3778, 0.398], ["As", 0.8977, 0.1269, 0.3997], ["As", 0.6181, 0.879, 0.4102], ["As", 0.9009, 0.6222, 0.4049], ["Ga", 0.014, 0.2576, 0.3574], ["In", 0.2534, 0.0087, 0.3572], ["Ga", 0.0015, 0.7485, 0.3568], ["In", 0.2483, 0.5035, 0.3595], ["Ga", 0.5041, 0.2519, 0.3543], ["In", 0.7466, 0.9964, 0.3596], ["Ga", 0.5116, 0.762, 0.3583], ["In", 0.7596, 0.5103, 0.357], ["As", 0.1151, 0.125, 0.3123], ["As", 0.385, 0.375, 0.3123], ["As", 0.1151, 0.625, 0.3123], ["As", 0.385, 0.875, 0.3123], ["As", 0.6151, 0.125, 0.3123], ["As", 0.885, 0.375, 0.3123], ["As", 0.6151, 0.625, 0.3123], ["As", 0.885, 0.875, 0.3123], ["Ga", 0.0, 0.0, 0.2677], ["In", 0.25, 0.25, 0.2677], ["Ga", 0.0, 0.5, 0.2677], ["In", 0.25, 0.75, 0.2677], ["Ga", 0.5, 0.0, 0.2677], ["In", 0.75, 0.25, 0.2677], ["Ga", 0.5, 0.5, 0.2677], ["In", 0.75, 0.75, 0.2677], ["As", 0.1151, 0.375, 0.2231], ["As", 0.385, 0.125, 0.2231], ["As", 0.1151, 0.875, 0.2231], ["As", 0.385, 0.625, 0.2231], ["As", 0.6151, 0.375, 0.2231], ["As", 0.885, 0.125, 0.2231], ["As", 0.6151, 0.875, 0.2231], ["As", 0.885, 0.625, 0.2231], ["Ga", 0.0, 0.25, 0.1785], ["In", 0.25, 0.0, 0.1785], ["Ga", 0.0, 0.75, 0.1785], ["In", 0.25, 0.5, 0.1785], ["Ga", 0.5, 0.25, 0.1785], ["In", 0.75, 0.0, 0.1785], ["Ga", 0.5, 0.75, 0.1785], ["In", 0.75, 0.5, 0.1785], ["As", 0.1151, 0.125, 0.1339], ["As", 0.385, 0.375, 0.1339], ["As", 0.1151, 0.625, 0.1339], ["As", 0.385, 0.875, 0.1339], ["As", 0.6151, 0.125, 0.1339], ["As", 0.885, 0.375, 0.1339], ["As", 0.6151, 0.625, 0.1339], ["As", 0.885, 0.875, 0.1339], ["Ga", 0.0019, 0.9937, 0.0868], ["In", 0.248, 0.2508, 0.0893], ["Ga", 0.0003, 0.5001, 0.0889], ["In", 0.2455, 0.7534, 0.0864], ["Ga", 0.5001, 0.999, 0.0893], ["In", 0.7543, 0.2502, 0.0876], ["Ga", 0.4999, 0.5033, 0.0913], ["In", 0.7469, 0.756, 0.0871], ["As", 0.1244, 0.3849, 0.0423], ["As", 0.3741, 0.112, 0.0473], ["As", 0.1136, 0.8742, 0.0368], ["As", 0.3913, 0.625, 0.0448], ["As", 0.6086, 0.3785, 0.0462], ["As", 0.8936, 0.1264, 0.041], ["As", 0.622, 0.8946, 0.0386], ["As", 0.8769, 0.6178, 0.044], ["Ga", 0.038, 0.2347, 0.0002], ["In", 0.2461, 0.0167, 0.989], ["Ga", 0.9787, 0.7433, 0.9966], ["In", 0.2955, 0.4688, 0.9983], ["Ga", 0.4859, 0.2468, 0.008], ["In", 0.7298, 0.0568, 0.9911], ["Ga", 0.5103, 0.7507, 0.0012], ["In", 0.7198, 0.5153, 0.9991], ["O", 0.2109, 0.3333, 0.8944], ["Mg", 0.4769, 0.3029, 0.706], ["Mg", 0.7649, 0.8849, 0.7762], ["O", 0.6611, 0.341, 0.5093], ["O", 0.466, 0.3455, 0.6494], ["O", 0.4789, 0.6053, 0.7927], ["O", 0.257, 0.7312, 0.8043], ["Mg", 0.2675, 0.3625, 0.5454], ["O", 0.831, 0.478, 0.7426], ["Mg", 0.9704, 0.5615, 0.5414], ["Mg", 0.8442, 0.377, 0.6023], ["Mg", 0.5197, 0.1276, 0.9267], ["O", 0.5881, 0.9019, 0.7673], ["O", 0.1945, 0.8906, 0.9431], ["O", 0.523, 0.8155, 0.8403], ["Mg", 0.1191, 0.4118, 0.8508], ["Mg", 0.577, 0.6885, 0.5089], ["Mg", 0.7366, 0.76, 0.9415], ["Mg", 0.5761, 0.7422, 0.7889], ["O", 0.8088, 0.2873, 0.6954], ["Mg", 0.2759, 0.5263, 0.8938], ["O", 0.9958, 0.8322, 0.552], ["O", 0.7676, 0.1581, 0.4941], ["O", 0.0089, 0.1005, 0.7898], ["O", 0.1758, 0.69, 0.8879], ["O", 0.3287, 0.2127, 0.7147], ["O", 0.5013, 0.0022, 0.688], ["O", 0.8325, 0.4684, 0.5533], ["Mg", 0.3246, 0.3056, 0.847], ["O", 0.7918, 0.6173, 0.6721], ["O", 0.3587, 0.8089, 0.711], ["O", 0.5978, 0.4479, 0.7111], ["Mg", 0.2773, 0.8154, 0.6598], ["Mg", 0.9863, 0.9982, 0.5454], ["O", 0.4229, 0.3121, 0.5658], ["Mg", 0.5653, 0.8956, 0.5461], ["O", 0.896, 0.2349, 0.5775], ["Mg", 0.51, 0.4069, 0.527], ["Mg", 0.7891, 0.1126, 0.5967], ["O", 0.2151, 0.9701, 0.6597], ["O", 0.8687, 0.0401, 0.6486], ["O", 0.1503, 0.6795, 0.72], ["O", 0.5199, 0.9721, 0.5964], ["O", 0.0475, 0.3561, 0.7373], ["Mg", 0.5069, 0.5697, 0.7356], ["O", 0.5579, 0.6205, 0.624], ["O", 0.9924, 0.372, 0.8116], ["Mg", 0.0095, 0.7275, 0.7473], ["O", 0.4411, 0.2474, 0.8955], ["Mg", 0.371, 0.7571, 0.8459], ["Mg", 0.9603, 0.4589, 0.9476], ["O", 0.5573, 0.0181, 0.8844], ["Mg", 0.4793, 0.5241, 0.8434], ["Mg", 0.5583, 0.4789, 0.6539], ["Mg", 0.7897, 0.4528, 0.677], ["Mg", 0.0833, 0.2502, 0.7863], ["O", 0.3503, 0.955, 0.4725], ["O", 0.86, 0.7922, 0.7355], ["Mg", 0.093, 0.4541, 0.6253], ["Ge", 0.2393, 0.5817, 0.6943], ["Ge", 0.9619, 0.4562, 0.7678], ["Mg", 0.6629, 0.7139, 0.6559], ["O", 0.6725, 0.6632, 0.8992], ["O", 0.0726, 0.0369, 0.495], ["O", 0.377, 0.3212, 0.9767], ["O", 0.5849, 0.5521, 0.5435], ["Mg", 0.9221, 0.8564, 0.9039], ["O", 0.9374, 0.2147, 0.8742], ["Mg", 0.8778, 0.9159, 0.6961], ["O", 0.8904, 0.8996, 0.474], ["Mg", 0.2368, 0.5911, 0.5041], ["Mg", 0.7674, 0.654, 0.7304], ["O", 0.0153, 0.994, 0.7155], ["Mg", 0.8327, 0.781, 0.5445], ["O", 0.6395, 0.5948, 0.4649], ["O", 0.5585, 0.4683, 0.8969], ["O", 0.8733, 0.3949, 0.4735], ["O", 0.2774, 0.6485, 0.6486], ["Mg", 0.2818, 0.7346, 0.9353], ["Ge", 0.0451, 0.6351, 0.9036], ["O", 0.5045, 0.3524, 0.8294], ["Mg", 0.0607, 0.2111, 0.602], ["Mg", 0.5137, 0.8444, 0.7165], ["O", 0.0554, 0.925, 0.8717], ["Mg", 0.3369, 0.0747, 0.6784], ["O", 0.7651, 0.0309, 0.7344], ["O", 0.0363, 0.4906, 0.8937], ["O", 0.8868, 0.6685, 0.5037], ["O", 0.9866, 0.5962, 0.7849], ["O", 0.8146, 0.9746, 0.5624], ["Mg", 0.8378, 0.3031, 0.5253], ["Mg", 0.6757, 0.7797, 0.8598], ["Mg", 0.8242, 0.8882, 0.6171], ["Mg", 0.519, 0.9746, 0.8262], ["O", 0.6934, 0.2687, 0.883], ["O", 0.175, 0.3347, 0.5937], ["O", 0.3508, 0.1358, 0.6227], ["O", 0.7392, 0.7323, 0.806], ["O", 0.1867, 0.4512, 0.6747], ["Mg", 0.7246, 0.5099, 0.8962], ["Ge", 0.1899, 0.9645, 0.8959], ["Mg", 0.7393, 0.5001, 0.5027], ["O", 0.0852, 0.5244, 0.4972], ["O", 0.4437, 0.785, 0.9495], ["O", 0.8009, 0.4851, 0.8467], ["O", 0.9396, 0.4275, 0.6458], ["Mg", 0.5805, 0.2353, 0.796], ["O", 0.0837, 0.2129, 0.6641], ["O", 0.8093, 0.0114, 0.8267], ["O", 0.0492, 0.5963, 0.5955], ["Mg", 0.9661, 0.3081, 0.6863], ["Mg", 0.2089, 0.6506, 0.5941], ["O", 0.2323, 0.8185, 0.5944], ["O", 0.625, 0.6595, 0.9768], ["Ge", 0.6222, 0.1863, 0.5117], ["O", 0.9708, 0.2952, 0.9536], ["Mg", 0.2485, 0.8169, 0.7535], ["Mg", 0.4551, 0.6258, 0.5762], ["O", 0.2459, 0.2471, 0.5033], ["O", 0.2297, 0.9997, 0.7599], ["Mg", 0.057, 0.0437, 0.6608], ["O", 0.592, 0.0183, 0.5042], ["O", 0.4583, 0.7666, 0.54], ["Mg", 0.3339, 0.2992, 0.6186], ["O", 0.6036, 0.7014, 0.72], ["O", 0.316, 0.0171, 0.549], ["Mg", 0.1183, 0.783, 0.8364], ["Mg", 0.4366, 0.1193, 0.571], ["Ge", 0.0815, 0.9905, 0.7618], ["Mg", 0.915, 0.6621, 0.6331], ["O", 0.5939, 0.1722, 0.9766], ["O", 0.2759, 0.4746, 0.835], ["Mg", 0.7256, 0.0242, 0.8829], ["Mg", 0.7136, 0.3393, 0.7407], ["O", 0.0692, 0.8518, 0.7822], ["O", 0.7621, 0.8703, 0.8963], ["O", 0.0198, 0.6246, 0.9566], ["Mg", 0.0773, 0.2276, 0.9112], ["O", 0.7849, 0.7152, 0.5962], ["Mg", 0.7581, 0.9781, 0.5032], ["Mg", 0.9659, 0.064, 0.8485], ["O", 0.4034, 0.631, 0.8814], ["O", 0.1541, 0.1659, 0.97], ["Mg", 0.8355, 0.3262, 0.8399], ["Mg", 0.1919, 0.3015, 0.701], ["O", 0.795, 0.4551, 0.9461], ["Mg", 0.2985, 0.2223, 0.9327], ["Ge", 0.5847, 0.9975, 0.6428], ["Mg", 0.5221, 0.6357, 0.9226], ["O", 0.9561, 0.7128, 0.8703], ["O", 0.3083, 0.8969, 0.8726], ["O", 0.6561, 0.1313, 0.6407], ["Mg", 0.8263, 0.1164, 0.7809], ["O", 0.7874, 0.0876, 0.9337], ["O", 0.6179, 0.175, 0.5652], ["Mg", 0.0707, 0.8564, 0.6032], ["O", 0.3028, 0.5539, 0.5566], ["O", 0.2798, 0.5724, 0.9499], ["O", 0.6803, 0.883, 0.6526], ["Mg", 0.5843, 0.0566, 0.7428], ["O", 0.3413, 0.5359, 0.7297], ["O", 0.4134, 0.4459, 0.4769], ["Mg", 0.6951, 0.5656, 0.5889], ["O", 0.1815, 0.1089, 0.8901], ["O", 0.4964, 0.192, 0.4814], ["O", 0.077, 0.0407, 0.5949], ["O", 0.7523, 0.26, 0.7931], ["Mg", 0.2343, 0.0802, 0.5033], ["O", 0.8868, 0.8128, 0.9604], ["O", 0.5906, 0.2226, 0.736], ["Mg", 0.3069, 0.5783, 0.7884], ["Mg", 0.0285, 0.7779, 0.4983], ["Mg", 0.3096, 0.8498, 0.5392], ["Mg", 0.8579, 0.6271, 0.828], ["Mg", 0.2464, 0.0124, 0.6026], ["Mg", 0.7706, 0.1321, 0.6861], ["Mg", 0.3248, 0.1383, 0.7712], ["O", 0.4789, 0.1028, 0.7925], ["Ge", 0.5583, 0.3283, 0.8799], ["O", 0.3733, 0.0582, 0.9434], ["Mg", 0.8284, 0.2438, 0.923], ["O", 0.2359, 0.2443, 0.8025], ["O", 0.6923, 0.4128, 0.6231], ["O", 0.958, 0.8235, 0.6454], ["O", 0.6909, 0.8115, 0.5127], ["Mg", 0.4377, 0.9243, 0.9124], ["O", 0.2048, 0.7549, 0.4989], ["Mg", 0.5833, 0.2783, 0.6128]]}, "structure_after_r2scan": {"lattice_angstrom": [[11.782, 0.0, 0.0], [0.0, 11.782, 0.0], [0.0, 0.0, 33.007]], "sites_fractional": [["Ga", 0.9824, 0.9841, 0.449], ["In", 0.3201, 0.2853, 0.4531], ["Ga", 0.9893, 0.4773, 0.4518], ["In", 0.2778, 0.8039, 0.4437], ["Ga", 0.4759, 0.0285, 0.458], ["In", 0.7692, 0.2646, 0.4396], ["Ga", 0.5062, 0.5116, 0.4404], ["In", 0.7602, 0.7437, 0.4535], ["As", 0.1266, 0.3661, 0.4096], ["As", 0.3887, 0.1344, 0.3997], ["As", 0.1063, 0.8745, 0.4014], ["As", 0.3846, 0.6422, 0.4021], ["As", 0.6122, 0.3719, 0.3993], ["As", 0.8952, 0.124, 0.4007], ["As", 0.6116, 0.876, 0.4096], ["As", 0.8922, 0.6223, 0.4049], ["Ga", 0.0098, 0.2546, 0.358], ["In", 0.2484, 0.0037, 0.3579], ["Ga", 0.9983, 0.7452, 0.3566], ["In", 0.2449, 0.5005, 0.3602], ["Ga", 0.5008, 0.2493, 0.3542], ["In", 0.7449, 0.9951, 0.3602], ["Ga", 0.5097, 0.76, 0.358], ["In", 0.7534, 0.5042, 0.3578], ["As", 0.1151, 0.125, 0.3123], ["As", 0.385, 0.375, 0.3123], ["As", 0.1151, 0.625, 0.3123], ["As", 0.385, 0.875, 0.3123], ["As", 0.6151, 0.125, 0.3123], ["As", 0.885, 0.375, 0.3123], ["As", 0.6151, 0.625, 0.3123], ["As", 0.885, 0.875, 0.3123], ["Ga", 0.0, 0.0, 0.2677], ["In", 0.25, 0.25, 0.2677], ["Ga", 0.0, 0.5, 0.2677], ["In", 0.25, 0.75, 0.2677], ["Ga", 0.5, 0.0, 0.2677], ["In", 0.75, 0.25, 0.2677], ["Ga", 0.5, 0.5, 0.2677], ["In", 0.75, 0.75, 0.2677], ["As", 0.1151, 0.375, 0.2231], ["As", 0.385, 0.125, 0.2231], ["As", 0.1151, 0.875, 0.2231], ["As", 0.385, 0.625, 0.2231], ["As", 0.6151, 0.375, 0.2231], ["As", 0.885, 0.125, 0.2231], ["As", 0.6151, 0.875, 0.2231], ["As", 0.885, 0.625, 0.2231], ["Ga", 0.0, 0.25, 0.1785], ["In", 0.25, 0.0, 0.1785], ["Ga", 0.0, 0.75, 0.1785], ["In", 0.25, 0.5, 0.1785], ["Ga", 0.5, 0.25, 0.1785], ["In", 0.75, 0.0, 0.1785], ["Ga", 0.5, 0.75, 0.1785], ["In", 0.75, 0.5, 0.1785], ["As", 0.1151, 0.125, 0.1339], ["As", 0.385, 0.375, 0.1339], ["As", 0.1151, 0.625, 0.1339], ["As", 0.385, 0.875, 0.1339], ["As", 0.6151, 0.125, 0.1339], ["As", 0.885, 0.375, 0.1339], ["As", 0.6151, 0.625, 0.1339], ["As", 0.885, 0.875, 0.1339], ["Ga", 0.0019, 0.9915, 0.0865], ["In", 0.2489, 0.2484, 0.0893], ["Ga", 0.0008, 0.4982, 0.089], ["In", 0.2456, 0.7519, 0.0863], ["Ga", 0.4994, 0.9983, 0.0891], ["In", 0.7549, 0.248, 0.0878], ["Ga", 0.5007, 0.5014, 0.091], ["In", 0.7471, 0.7547, 0.0868], ["As", 0.1181, 0.3767, 0.0427], ["As", 0.369, 0.1048, 0.0476], ["As", 0.1082, 0.8656, 0.0365], ["As", 0.3865, 0.6177, 0.045], ["As", 0.6055, 0.3711, 0.0465], ["As", 0.8889, 0.1199, 0.0411], ["As", 0.6166, 0.8869, 0.0386], ["As", 0.8743, 0.6116, 0.0446], ["Ga", 0.0334, 0.2244, 0.0004], ["In", 0.2403, 0.0017, 0.9891], ["Ga", 0.9734, 0.7304, 0.995], ["In", 0.2892, 0.4579, 0.9999], ["Ga", 0.4826, 0.2376, 0.0086], ["In", 0.7253, 0.045, 0.992], ["Ga", 0.5059, 0.7391, 0.0013], ["In", 0.7183, 0.5066, 0.9997], ["O", 0.2056, 0.3146, 0.8958], ["Mg", 0.4613, 0.2827, 0.7067], ["Mg", 0.7482, 0.8662, 0.7762], ["O", 0.6513, 0.3321, 0.5091], ["O", 0.4504, 0.3266, 0.6504], ["O", 0.4629, 0.5861, 0.7942], ["O", 0.243, 0.7134, 0.8044], ["Mg", 0.26, 0.3454, 0.5475], ["O", 0.8147, 0.4585, 0.7436], ["Mg", 0.9509, 0.5485, 0.545], ["Mg", 0.8281, 0.3563, 0.6036], ["Mg", 0.5157, 0.1096, 0.9283], ["O", 0.5704, 0.8836, 0.7684], ["O", 0.1888, 0.8736, 0.943], ["O", 0.5106, 0.7943, 0.8416], ["Mg", 0.113, 0.3868, 0.8495], ["Mg", 0.5656, 0.6741, 0.5109], ["Mg", 0.7299, 0.7441, 0.9416], ["Mg", 0.5613, 0.722, 0.7895], ["O", 0.7926, 0.267, 0.6971], ["Mg", 0.2592, 0.5006, 0.8965], ["O", 0.988, 0.8024, 0.5474], ["O", 0.7557, 0.1476, 0.4933], ["O", 0.9932, 0.0818, 0.789], ["O", 0.1652, 0.6818, 0.8873], ["O", 0.3115, 0.1941, 0.7154], ["O", 0.4839, 0.9824, 0.6883], ["O", 0.8191, 0.4506, 0.5554], ["Mg", 0.3167, 0.2828, 0.8483], ["O", 0.7786, 0.599, 0.6733], ["O", 0.3435, 0.7894, 0.7117], ["O", 0.579, 0.428, 0.7131], ["Mg", 0.2578, 0.7933, 0.6612], ["Mg", 0.9753, 0.9711, 0.5423], ["O", 0.4155, 0.2921, 0.5672], ["Mg", 0.5484, 0.8834, 0.5449], ["O", 0.8832, 0.2179, 0.5776], ["Mg", 0.4994, 0.3942, 0.527], ["Mg", 0.7739, 0.0955, 0.5953], ["O", 0.1985, 0.9484, 0.66], ["O", 0.8488, 0.0234, 0.6484], ["O", 0.1331, 0.6662, 0.716], ["O", 0.5069, 0.9576, 0.5958], ["O", 0.0311, 0.3337, 0.7366], ["Mg", 0.4894, 0.5509, 0.7368], ["O", 0.5449, 0.6012, 0.6258], ["O", 0.9804, 0.3539, 0.8113], ["Mg", 0.9938, 0.7104, 0.7451], ["O", 0.4363, 0.2297, 0.898], ["Mg", 0.3571, 0.7364, 0.8468], ["Mg", 0.9566, 0.4445, 0.9467], ["O", 0.5478, 0.0002, 0.885], ["Mg", 0.4568, 0.5036, 0.8448], ["Mg", 0.5438, 0.4596, 0.6555], ["Mg", 0.7779, 0.4338, 0.6783], ["Mg", 0.0677, 0.2306, 0.7857], ["O", 0.3399, 0.9527, 0.4701], ["O", 0.8431, 0.7751, 0.7351], ["Mg", 0.0762, 0.4321, 0.6262], ["Ge", 0.2246, 0.5631, 0.6938], ["Ge", 0.948, 0.4362, 0.7671], ["Mg", 0.6496, 0.6954, 0.6565], ["O", 0.6643, 0.6459, 0.9], ["O", 0.0626, 0.0223, 0.4947], ["O", 0.3721, 0.3116, 0.978], ["O", 0.5701, 0.538, 0.545], ["Mg", 0.9134, 0.8388, 0.9027], ["O", 0.9314, 0.1958, 0.8742], ["Mg", 0.856, 0.9016, 0.6967], ["O", 0.868, 0.895, 0.4725], ["Mg", 0.2449, 0.5693, 0.5018], ["Mg", 0.7513, 0.6356, 0.7317], ["O", 0.9964, 0.9761, 0.7149], ["Mg", 0.8187, 0.7668, 0.5432], ["O", 0.6273, 0.5859, 0.4658], ["O", 0.548, 0.4528, 0.8974], ["O", 0.8662, 0.3882, 0.4743], ["O", 0.2692, 0.6267, 0.6484], ["Mg", 0.2757, 0.7147, 0.9341], ["Ge", 0.0373, 0.6207, 0.9021], ["O", 0.4925, 0.3321, 0.831], ["Mg", 0.0463, 0.1887, 0.6012], ["Mg", 0.4982, 0.8246, 0.7171], ["O", 0.0462, 0.91, 0.871], ["Mg", 0.318, 0.0543, 0.6792], ["O", 0.747, 0.0115, 0.7343], ["O", 0.0407, 0.4754, 0.8932], ["O", 0.8555, 0.6417, 0.5042], ["O", 0.9753, 0.5772, 0.7824], ["O", 0.8053, 0.9546, 0.5617], ["Mg", 0.8244, 0.2917, 0.5261], ["Mg", 0.6652, 0.7604, 0.8599], ["Mg", 0.8071, 0.872, 0.6171], ["Mg", 0.5012, 0.9537, 0.8272], ["O", 0.6879, 0.2581, 0.8844], ["O", 0.1618, 0.3148, 0.5943], ["O", 0.3345, 0.1148, 0.6232], ["O", 0.7258, 0.7123, 0.8057], ["O", 0.171, 0.4326, 0.6752], ["Mg", 0.7162, 0.4928, 0.8965], ["Ge", 0.1816, 0.9455, 0.8957], ["Mg", 0.7386, 0.4968, 0.5019], ["O", 0.0688, 0.5444, 0.4967], ["O", 0.4372, 0.7684, 0.95], ["O", 0.795, 0.4681, 0.8475], ["O", 0.9245, 0.4037, 0.6469], ["Mg", 0.5653, 0.2145, 0.7972], ["O", 0.0695, 0.1898, 0.6634], ["O", 0.7958, 0.9928, 0.8263], ["O", 0.0348, 0.5776, 0.5976], ["Mg", 0.9495, 0.2811, 0.6861], ["Mg", 0.1964, 0.6265, 0.5945], ["O", 0.2167, 0.7953, 0.5947], ["O", 0.6206, 0.6484, 0.978], ["Ge", 0.6118, 0.178, 0.512], ["O", 0.9649, 0.2799, 0.9532], ["Mg", 0.2328, 0.7996, 0.7536], ["Mg", 0.443, 0.6095, 0.5782], ["O", 0.237, 0.2342, 0.5041], ["O", 0.2129, 0.9843, 0.7593], ["Mg", 0.0385, 0.0187, 0.6594], ["O", 0.5763, 0.0109, 0.5047], ["O", 0.4454, 0.7505, 0.5417], ["Mg", 0.3198, 0.2775, 0.6199], ["O", 0.588, 0.682, 0.7219], ["O", 0.3012, 0.9966, 0.5492], ["Mg", 0.104, 0.7664, 0.8353], ["Mg", 0.4205, 0.0998, 0.5714], ["Ge", 0.065, 0.9721, 0.7606], ["Mg", 0.8996, 0.6474, 0.6342], ["O", 0.5898, 0.1606, 0.9777], ["O", 0.271, 0.4556, 0.8365], ["Mg", 0.7151, 0.0043, 0.8827], ["Mg", 0.6963, 0.3206, 0.7418], ["O", 0.0551, 0.8328, 0.7809], ["O", 0.7536, 0.8518, 0.8958], ["O", 0.0078, 0.612, 0.9548], ["Mg", 0.0727, 0.2078, 0.9119], ["O", 0.7725, 0.6974, 0.5959], ["Mg", 0.7421, 0.9686, 0.503], ["Mg", 0.952, 0.0459, 0.8473], ["O", 0.387, 0.6133, 0.8847], ["O", 0.1495, 0.1534, 0.9715], ["Mg", 0.8239, 0.3088, 0.8399], ["Mg", 0.1749, 0.2821, 0.7005], ["O", 0.7916, 0.4474, 0.9467], ["Mg", 0.2941, 0.2071, 0.935], ["Ge", 0.5672, 0.9799, 0.6431], ["Mg", 0.5143, 0.6197, 0.9228], ["O", 0.9466, 0.6953, 0.8683], ["O", 0.302, 0.8818, 0.8723], ["O", 0.6357, 0.1142, 0.6414], ["Mg", 0.8106, 0.0979, 0.7802], ["O", 0.7772, 0.0702, 0.9336], ["O", 0.6177, 0.163, 0.5654], ["Mg", 0.0544, 0.8317, 0.6007], ["O", 0.2917, 0.5309, 0.5571], ["O", 0.2597, 0.5566, 0.9514], ["O", 0.6628, 0.8649, 0.6528], ["Mg", 0.5656, 0.0369, 0.7433], ["O", 0.3228, 0.5197, 0.7309], ["O", 0.3953, 0.4456, 0.4782], ["Mg", 0.6817, 0.5461, 0.5897], ["O", 0.1788, 0.0904, 0.8926], ["O", 0.4852, 0.1885, 0.4824], ["O", 0.061, 0.016, 0.5936], ["O", 0.7372, 0.2404, 0.7942], ["Mg", 0.224, 0.0648, 0.5027], ["O", 0.8797, 0.8017, 0.9601], ["O", 0.5738, 0.2023, 0.7373], ["Mg", 0.2923, 0.56, 0.7891], ["Mg", 0.0358, 0.7213, 0.4987], ["Mg", 0.2957, 0.8284, 0.5413], ["Mg", 0.8474, 0.6088, 0.8267], ["Mg", 0.23, 0.9911, 0.6029], ["Mg", 0.7497, 0.1146, 0.686], ["Mg", 0.3074, 0.1221, 0.7723], ["O", 0.4604, 0.0841, 0.7943], ["Ge", 0.5505, 0.3123, 0.8811], ["O", 0.3704, 0.0415, 0.9461], ["Mg", 0.824, 0.224, 0.9224], ["O", 0.2183, 0.2287, 0.8048], ["O", 0.6774, 0.3945, 0.6246], ["O", 0.9431, 0.8085, 0.6442], ["O", 0.6744, 0.8014, 0.5129], ["Mg", 0.4281, 0.9078, 0.9133], ["O", 0.2106, 0.7351, 0.4981], ["Mg", 0.5666, 0.262, 0.6123]]}, "definitions": "The barrier for holes is the channel's valence edge less the insulator's, and that for electrons is the insulator's conduction edge less the channel's. By our own rule, the glass's valence edge passes over one filled level for every 20 anions, which in oxides usually puts it 0.2 to 0.7 eV under the highest, and with nitrogen can put it further. Its conduction edge passes over up to as many empty levels that are spread over fewer than ten atoms.", "run_times": ["r²SCAN and HSE06 on the channel's crystal in our DFT code (8 atoms): 279 s on 16 vCPUs (AMD EPYC).", "melt, quench and vibrations of the glass with PET-MAD, 6 runs (128 atoms): 1,660 to 3,538 s each on 4 vCPUs (AMD EPYC, Intel Xeon).", "r²SCAN relaxation of the glass in our DFT code, 6 runs (128 atoms): 88 to 801 s each on 16 vCPUs (AMD EPYC, Intel Xeon).", "levels of the glass in our DFT code, once with HSE06 and twice with dielectric-dependent PBE0, 6 runs (128 atoms): 299 to 597 s each on 16 vCPUs (AMD EPYC, Intel Xeon).", "melt and quench of the insulator on the channel with PET-MAD, 10 runs (276 atoms): 666 to 2,208 s each on 16 vCPUs (AMD EPYC, Intel Xeon).", "r²SCAN relaxation of the stack in our DFT code, 10 runs (276 atoms): 274 to 683 s each on 16 vCPUs (AMD EPYC, Intel Xeon)."]}